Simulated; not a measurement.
{"step": "SiHOCH(CH3)2* → SiOCH(CH3)2* + H*", "face": "C54-TiSi₂(131)", "about": "Part of a network of reactions for the thermal atomic layer deposition of TiSi2 on itself. The slab was cut from the crystal at rev-vdW-DF2's lattice (a = 4.805, b = 8.267, c = 8.541 Å), and is 7.5 Å thick, with its lowest 50% of atoms held and Si and Ti outermost. In rev-vdW-DF2 its surface energy is 10% above that of the lowest face that was tried, (111), at chemical potentials midway between those of the film's equilibria with its two neighbouring solids. In rev-vdW-DF2's tests of this slab with Cl, CO and an adatom, a finer k-mesh than the energies' moved an energy of adsorption by up to 0.01 eV (0.8%), a wider cell (where the site was the same) by 0.008 eV (0.5%), and more held layers by 0.01 eV (0.7%), where the percentages are of those energies' mean size. By rev-vdW-DF2's static energies this ending would take up more Si even at the film's Si-poor limit, so a lone fragment here binds to a face that would probably be partly covered. The film is taken to be this form of the crystal, though it may grow in another, or be amorphous.", "method": "Plane-wave PAW DFT in our DFT code. rev-vdW-DF2 made the structures and vibrations, from starts that learned potentials proposed, and r²SCAN+rVV10, optB88-vdW and RPBE are single points on those structures. optB88-vdW is close kin to rev-vdW-DF2, so their agreement shows little, and RPBE has no dispersion, so it binds large fragments too weakly. A star marks what is adsorbed. Each fragment is alone in its cell on a clean face, where a film that grows is crowded and rough. Energies are electronic, with no zero-point energy unless they say so. The slab is Ti24Si48, with its lowest 36 atoms held, in a cell of 1.11 nm² by 25 Å, with a dipole correction. Its k-mesh is 2×2 shifted for structures and 3×3 shifted for energies, which are extrapolated from a Gaussian smearing of 0.2 eV. Each energy had a search for lower electronic states. rev-vdW-DF2's also tested for a magnet, and the other methods have spin only where it found one. Wavenumbers are with the slab held still, so by the reduced mass the stretch of a bond to one of its atoms is too low, by up to about half where that atom is much the lighter. Reactants and products are each at their lowest found, and apart, from runs that aren't among those timed here. Atoms count as bonded within 1.22 times the sum of their covalent radii plus 0.1 Å, and hollows of different stacking aren't told apart.", "search": "The learned potential PET-MAD began 18 scans and 40 guesses with the bonds half made, and refined the lowest, which it also tried at 24 other places. Another learned potential climbed from 32 copies of the lowest tops. DFT tried 3 of the lowest paths, and a lower one may exist. Moves between sites and conformers are taken to be faster than the step. One calculator jumped between all these structures, which is the likely cause of any warning on its trajectory's energy.", "known_errors": ["Against 15 barriers of small molecules on Ru, Rh, Ir and NiAl, derived from measurements (three are those of functionals that match molecular beams, one of them RPBE), the mean absolute error was 0.41 eV (46% of the mean size) in rev-vdW-DF2, 0.50 (55%) in r²SCAN+rVV10, 0.35 (39%) in optB88-vdW and 0.16 (18%) in RPBE. On average rev-vdW-DF2 put the 7 from the gas 0.56 eV (77%) too low, the 5 splittings on the surface 0.29 eV (31%) too low and the 3 recombinations 0.28 eV (22%) too high. In rev-vdW-DF2, 29 differences between them of over 0.2 eV (0.87 on average) were 58% off, and 86% had the right sign. So rev-vdW-DF2 missed our pass mark (0.2 eV and 25%, with differences under 50% off and 85% right in sign). RPBE met it. Trends between faces are barely tested. No measured case had a halogen, a precursor or a large ligand, or was on Mo or a silicide.", "A random 162 steps were searched again on PET-MAD alone, about three times as hard and from another seed. In rev-vdW-DF2 its top was over 0.1 eV lower (about 14% of a typical barrier) in 24, and that much higher in 11. Only 10 of the lower ones were converged saddles that lead to the products, and those were at most 0.5 eV lower.", "As a test of the program alone, VASP made r²SCAN+rVV10 single points on the same structures for 1099 steps of smaller fragments without spin. Its barriers differed from our DFT code's by a mean 0.004 eV (0.6% of their mean size), and by at most 0.03."], "outcome": "The top is a saddle that was converged on DFT's forces, with a negative curvature along its mode. DFT relaxations from its two sides gave the structures before and after it. Those could stop at 0.05 eV/Å, so either may be a shelf and no true minimum.", "top_above_the_reactants_eV": {"rev-vdW-DF2": 0.57, "r²SCAN+rVV10": 0.68, "optB88-vdW": 0.56, "RPBE": 0.61, "range": "0.12 eV, 20% of their mean size (0.12 eV without RPBE)"}, "reaction_energy_eV": {"rev-vdW-DF2": -0.02, "r²SCAN+rVV10": 0.1, "optB88-vdW": 0.0, "RPBE": 0.06, "range": "0.12 eV, of values near zero (0.12 eV without RPBE)", "signs": "too near zero to tell"}, "rates": {"about": "By transition-state theory, at kT/h over the highest in free energy of the top and the two sides, with no tunnelling, diffusion or count of equivalent paths. Where two fragments meet, a constant is per site, and is to be multiplied by both coverages. The adsorbate's atoms vibrate harmonically on a rigid slab, with imaginary modes and those under 50 cm⁻¹ raised to that, which understates the entropy of what is loosely bound.", "°C": [200, 300, 400], "forward": {"rev-vdW-DF2_zero_point_change_to_the_top_eV": -0.08, "rev-vdW-DF2_prefactor_over_the_top_at_300_°C_per_s": "7.9e+12", "log10_rate_constant_per_s": {"rev-vdW-DF2": [7.6, 8.6, 9.3], "r²SCAN+rVV10": [6.4, 7.6, 8.4], "optB88-vdW": [7.7, 8.7, 9.3], "RPBE": [7.2, 8.2, 9.0], "range": [1.3, 1.1, 0.9], "range_without_RPBE": [1.3, 1.1, 0.9]}}, "backward": {"rev-vdW-DF2_zero_point_change_to_the_top_eV": -0.05, "rev-vdW-DF2_prefactor_over_the_top_at_300_°C_per_s": "1.2e+13", "log10_rate_constant_per_s": {"rev-vdW-DF2": [7.3, 8.4, 9.1], "r²SCAN+rVV10": [7.3, 8.4, 9.1], "optB88-vdW": [7.5, 8.6, 9.3], "RPBE": [7.7, 8.7, 9.4], "range": [0.4, 0.3, 0.3], "range_without_RPBE": [0.2, 0.2, 0.2]}}}, "in_rev-vdW-DF2": {"apart": {"SiHOCH(CH3)2*": "O to 1 Ti; Si to 3 Si and 2 Ti", "SiOCH(CH3)2*": "O to 1 Ti; Si to 3 Si and 2 Ti", "H*": "H to 2 Ti"}, "along_the_path": {"before": {"eV_against_the_top_on_the_structures_mesh": -0.45, "parting_Si12–H13_Å": 1.61, "bonded": "O to 1 Ti; Si to 3 Si and 2 Ti; H to 1 Ti"}, "top": {"eV_against_the_top_on_the_structures_mesh": 0.0, "parting_Si12–H13_Å": 2.83, "bonded": "O to 1 Ti; Si to 3 Si and 2 Ti; H to 1 Ti"}, "after": {"eV_against_the_top_on_the_structures_mesh": -0.33, "parting_Si12–H13_Å": 4.17, "bonded": "O to 1 Ti; Si to 3 Si and 2 Ti; H to 1 Si and 1 Ti"}}, "at_the_top": {"bonds_to_the_slab_Å": {"O11–Ti(s)": [2.05], "Si12–Si(s)": [2.38, 2.4, 2.67], "Si12–Ti(s)": [2.72, 2.75], "H13–Ti(s)": [1.78]}, "own_bonds_Å": {"C1–C5": 1.52, "C5–C7": 1.52, "C5–O11": 1.47, "O11–Si12": 1.81}, "bader_charge_e": -0.68, "bader_charges_e": {"C1": 0.03, "C5": 0.44, "C7": 0.01, "O11": -1.31, "Si12": 0.55}, "work_function_eV": {"clean": 4.38, "with_it": 4.05}, "d_band_centre_of_the_bonded_atoms_when_clean_eV": 0.95, "largest_move_of_a_slab_atom_Å": 0.22, "wavenumbers_cm-1": "141i 47 65 70 138 172 198 215 234 266 271 311 374 411 463 533 810 895 906 918 1080 1124 1156 1311 1316 1354 1370 1427 1427 1440 1451 1454 2931 2935 2944 3003 3009 3015 3027", "structure_Å": "C1 0.00 0.00 4.26; H2 -1.03 -0.39 4.23; H3 0.40 -0.18 5.27; H4 -0.03 1.08 4.08; C5 0.87 -0.70 3.23; H6 1.89 -0.28 3.25; C7 0.91 -2.20 3.38; H8 1.55 -2.66 2.60; H9 -0.10 -2.64 3.30; H10 1.33 -2.47 4.36; O11 0.37 -0.33 1.89; Si12 -1.22 -0.74 1.12; H13 -2.17 -3.32 1.81; Ti(s) 1.17 0.12 0.06; Si(s) -0.23 -1.86 -0.75; Si(s) -3.21 -0.64 -0.66; Si(s) -1.46 1.32 -0.05; Ti(s) -2.39 -2.96 0.09"}}, "run_times": ["a search for a fragment's poses with the learned potential PET-MAD (85 atoms): 676 s on 16 vCPUs (AMD EPYC).", "a search for a step's saddles with the learned potential PET-MAD (85 atoms): 1,148 s on 16 vCPUs (AMD EPYC).", "rev-vdW-DF2 search for a saddle and its ends in our DFT code, with the learned potential PET-MAD choosing the steps, 2 runs (85 atoms): 395 to 613 s each on 16 vCPUs (AMD EPYC, Intel Xeon).", "rev-vdW-DF2 relaxation of a slab in our DFT code (72 atoms): 31 s on 16 vCPUs (AMD EPYC).", "rev-vdW-DF2 single point on a slab in our DFT code, with a search for lower electronic states, 3 runs (72 to 85 atoms): 14 to 344 s each on 16 vCPUs (AMD EPYC).", "r²SCAN+rVV10 single point on a slab in our DFT code, with a search for lower electronic states, 2 runs (72 to 85 atoms): 104 to 164 s each on 16 vCPUs (AMD EPYC, Intel Xeon).", "optB88-vdW single point on a slab in our DFT code, with a search for lower electronic states, 2 runs (72 to 85 atoms): 31 to 54 s each on 16 vCPUs (AMD EPYC, Intel Xeon).", "RPBE single point on a slab in our DFT code, with a search for lower electronic states, 2 runs (72 to 85 atoms): 38 to 40 s each on 16 vCPUs (Intel Xeon).", "searches for saddles and their ends with a learned potential, and not DFT (85 atoms): 27 s on one shared H100.", "rev-vdW-DF2 force constants of an adsorbate by finite differences in our DFT code, 3 runs (85 atoms): 493 to 771 s each on 16 vCPUs (AMD EPYC, Intel Xeon)."]}